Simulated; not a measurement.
{"material": "amorphous SiO₂/largely crystalline HfO₂ with an oxide layer of 75% B and 25% Lu", "family": "dipole layers between amorphous silica and largely crystalline hafnia", "design": {"dopant": "Lu", "codopant": "B", "share": 75}, "added_cations_1e14_per_cm2": {"B": 5.44, "Lu": 1.81}, "method": "Learned potentials made this structure. NEP89 quenched the two films, and PET-MAD relaxed them, and then, with every mass set to 25 u, melted the middle of the stack at 5000 K, held it at 3200 K for 4.5 ps, cooled it to 1400 K in 9 ps and then to 100 K, and relaxed it. r²SCAN at 500 eV (PAW, Γ point, dipole correction) then relaxed it for up to 12 steps, towards 0.12 eV/Å. Atoms tagged 0 stayed where the potentials put them, and those tagged 2 moved as one body. The undoped stacks' and crystalline oxides' values were calculated beforehand in the DFT code, with the same PAW files. A threshold shift is the vacuum step of a blank, which is the same stack with a layer of HfO₂, less this stack's.", "check_against_measurements": "This method missed its check: for six elements, differences between mean shifts were 0.32 V off, where 0.25 was allowed and predicting no change gives 0.44. That supports a large change's direction, and not its size. The other quantities are unchecked. No measured shift was compared for B. No measured shift was compared for Lu.", "limits": "There is no silicon channel, gate metal or fixed charge, and the layer was put at the interface by hand. The potentials have no explicit long-range electrostatics. PET-MAD's energies favour large dipoles more than r²SCAN's do, so it probably exaggerates differences between layers. The slab's free faces can set its gap. The melt's height is fixed by an assumed volume for each oxide, which the added thickness mostly repeats.", "note": "This is one small glass. Its step scatters from glass to glass by 0.6 to 1.2 V, depending on the layer, so only the mean of many is a prediction. A state's shares are as the DFT code divides it among the atoms, and another division would give other shares.", "zero_of_the_shifts": "The blank only adds HfO₂ to HfO₂, which should shift nothing, yet its vacuum step lies 0.26 ± 0.05 V from that of the stack with no layer, for an unknown cause. So the zero of these shifts is unsure by about that much, and those from the blank were mostly more negative than the measured ones. This layer's mean shift is negative from the blank and positive from the stack with no layer, so the calculation doesn't show which way it moves a threshold.", "threshold_shift_of_all_cells_V": {"mean": -0.133, "standard_error": 0.079, "cells": 128, "mean_from_the_stack_with_no_layer": 0.132}, "r2SCAN": {"vacuum_step_hafnia_less_silica_eV": -2.656, "slab_gap_eV": 2.984, "highest_filled_state_shares": {"Si": 0.02, "O": 0.95, "Hf": 0.0, "B": 0.02, "Lu": 0.01}, "lowest_empty_state_shares": {"Si": 0.0, "O": 0.43, "Hf": 0.57, "B": 0.0, "Lu": 0.0}, "threshold_shift_V": 1.116, "largest_force_left_eV_per_angstrom": 0.059, "dopants": {"B": {"effective_coordination_number": 2.78, "oxygen_bond_angstrom": 1.353, "share_of_its_oxygens_on_Si": 0.47, "share_of_its_oxygens_on_Hf": 0.53}, "Lu": {"effective_coordination_number": 5.6, "oxygen_bond_angstrom": 2.232, "share_of_its_oxygens_on_Si": 0.54, "share_of_its_oxygens_on_Hf": 0.62}}, "Si_O_Si_bridges": 40, "oxygens_on_one_Si": 17, "O_O_bonds": 0}, "structure_from_the_learned_potentials": {"cell_angstrom": [10.5, 10.5, 29.0], "elements": "Si O Si O O O O Si Si Si O Si Si O O O O O Si O O O Si Si O O Si O O Si Si O Si O O O O O Si O O Si O O O O O Si Si O O O O Si Si O O O O O O Si Si O O O O Si O Si O O O Hf Hf O Hf Hf O Hf Hf O O O O O O O O O Hf Hf Hf O O O O O O O Hf Hf Hf Hf O O O O Hf O O O Hf O O Hf O O O O O Hf O O O O O Hf O O O O Hf O Hf Hf Hf Hf O O O O O Hf B O Lu O B Lu B B O B O O O O O O O O O B", "tags": "11111001000011011001110101010110000100111000010100101100000111001011101122211121121121111122211112121112121211111212221211212212111211111211122111111111111111111111", "positions_angstrom": [[4.939, 8.114, 11.6], [3.478, 7.129, 14.551], [2.714, 2.601, 10.244], [3.779, 1.318, 13.198], [7.143, 0.1, 9.829], [4.228, 0.771, 6.116], [3.615, 0.023, 8.47], [9.806, 5.585, 10.0], [8.544, 1.323, 6.232], [1.654, 8.799, 6.736], [7.317, 7.693, 6.213], [6.32, 3.353, 6.268], [9.151, 3.219, 13.572], [7.232, 2.741, 10.093], [10.498, 6.438, 8.657], [9.067, 2.876, 12.014], [10.297, 4.203, 14.103], [3.289, 8.769, 6.567], [4.272, 9.977, 7.086], [3.374, 7.677, 11.791], [9.371, 1.788, 14.442], [7.398, 6.939, 14.757], [1.027, 1.058, 5.947], [5.836, 3.124, 9.335], [3.034, 5.487, 8.133], [4.349, 2.603, 9.863], [7.544, 6.204, 6.856], [9.564, 3.978, 9.707], [8.376, 9.32, 8.096], [5.328, 1.839, 13.227], [5.678, 0.638, 15.998], [3.107, 3.1, 7.242], [0.102, 6.146, 7.077], [7.594, 2.522, 5.683], [7.888, 10.376, 5.816], [7.717, 9.221, 11.991], [9.104, 5.886, 6.549], [1.35, 9.315, 8.278], [2.498, 2.337, 13.302], [9.42, 1.126, 10.104], [1.566, 6.221, 13.244], [2.081, 4.222, 7.777], [1.308, 1.248, 7.553], [0.946, 4.78, 6.77], [2.177, 1.953, 5.169], [2.39, 2.973, 11.783], [8.712, 1.345, 7.876], [6.664, 10.236, 11.35], [7.343, 9.203, 6.816], [6.665, 4.953, 6.275], [5.822, 1.664, 14.769], [1.139, 9.95, 5.689], [6.365, 1.047, 12.277], [6.724, 5.992, 9.959], [8.544, 0.18, 9.0], [5.803, 9.532, 7.208], [6.145, 2.661, 7.746], [0.892, 7.412, 6.428], [7.179, 6.339, 8.434], [4.066, 5.334, 12.757], [1.839, 3.643, 9.292], [8.83, 2.656, 10.431], [2.012, 0.276, 8.664], [4.918, 3.121, 5.431], [5.747, 4.73, 9.629], [10.025, 1.533, 5.587], [2.016, 1.121, 10.032], [3.152, 6.644, 13.015], [6.438, 5.37, 12.201], [3.613, 2.255, 5.942], [5.995, 7.267, 10.641], [5.142, 9.63, 11.151], [2.133, 9.563, 21.982], [9.139, 7.892, 23.112], [0.4, 5.455, 21.504], [0.4, 3.516, 20.308], [9.112, 2.564, 20.894], [9.215, 1.684, 16.674], [9.149, 4.466, 22.01], [5.474, 7.585, 15.234], [5.641, 7.626, 19.183], [7.39, 6.647, 23.24], [4.917, 5.363, 15.658], [7.469, 0.996, 20.705], [5.638, 1.499, 22.686], [3.934, 8.738, 19.815], [5.502, 4.187, 17.694], [5.337, 3.379, 12.816], [7.873, 3.977, 14.224], [5.743, 9.725, 18.464], [3.88, 0.164, 22.519], [7.382, 0.163, 22.531], [5.637, 7.9, 23.106], [9.33, 0.006, 17.984], [3.872, 3.55, 20.279], [0.339, 2.184, 17.857], [2.498, 1.731, 18.974], [3.892, 9.086, 23.822], [9.658, 6.528, 13.358], [9.14, 1.496, 22.702], [0.715, 0.257, 18.68], [0.395, 4.226, 18.045], [4.0, 0.052, 18.898], [3.9, 5.458, 21.502], [7.178, 5.227, 16.597], [2.139, 1.5, 22.684], [9.243, 5.217, 18.87], [2.128, 6.993, 21.306], [7.626, 4.224, 18.345], [3.898, 1.007, 20.771], [8.432, 2.304, 18.755], [2.314, 9.717, 18.179], [2.15, 2.546, 20.923], [5.65, 4.472, 21.999], [0.414, 5.582, 16.294], [0.379, 0.162, 22.529], [5.63, 6.992, 21.3], [3.89, 6.645, 23.243], [5.528, 1.848, 19.083], [0.385, 9.082, 23.831], [4.39, 1.207, 16.951], [7.432, 0.214, 18.781], [7.379, 9.084, 23.831], [0.291, 0.651, 15.779], [2.149, 4.47, 22.001], [0.39, 6.641, 23.249], [7.355, 3.58, 20.496], [7.405, 5.456, 21.502], [0.371, 1.009, 20.609], [7.752, 8.653, 19.296], [3.885, 6.239, 19.57], [5.639, 9.564, 21.97], [3.933, 2.948, 18.05], [1.84, 7.153, 17.272], [8.856, 5.432, 15.147], [9.341, 7.458, 19.194], [5.608, 2.567, 20.97], [2.136, 7.895, 23.111], [2.429, 4.148, 17.461], [9.17, 3.766, 16.765], [0.381, 8.72, 19.528], [9.143, 6.988, 21.304], [9.133, 9.559, 21.985], [2.272, 7.612, 19.246], [5.808, 5.01, 16.58], [1.134, 1.444, 13.609], [7.621, 7.203, 12.599], [5.426, 7.332, 17.279], [0.567, 6.841, 16.928], [2.617, 5.206, 15.465], [5.332, 4.729, 12.602], [0.286, 6.159, 12.65], [7.146, 0.927, 16.803], [0.215, 1.233, 14.568], [9.887, 7.446, 17.238], [5.557, 7.89, 13.107], [5.505, 9.595, 15.582], [0.864, 5.967, 19.494], [8.309, 6.081, 10.555], [2.658, 3.418, 14.472], [7.013, 5.955, 19.499], [3.903, 7.631, 9.101], [0.264, 5.9, 11.278], [3.472, 6.583, 8.646]]}, "structure_after_r2SCAN": {"cell_angstrom": [10.5, 10.5, 29.0], "elements": "Si O Si O O O O Si Si Si O Si Si O O O O O Si O O O Si Si O O Si O O Si Si O Si O O O O O Si O O Si O O O O O Si Si O O O O Si Si O O O O O O Si Si O O O O Si O Si O O O Hf Hf O Hf Hf O Hf Hf O O O O O O O O O Hf Hf Hf O O O O O O O Hf Hf Hf Hf O O O O Hf O O O Hf O O Hf O O O O O Hf O O O O O Hf O O O O Hf O Hf Hf Hf Hf O O O O O Hf B O Lu O B Lu B B O B O O O O O O O O O B", "tags": "11111001000011011001110101010110000100111000010100101100000111001011101122211121121121111122211112121112121211111212221211212212111211111211122111111111111111111111", "positions_angstrom": [[5.106, 8.079, 11.562], [3.766, 6.858, 14.442], [2.763, 2.588, 10.19], [4.076, 1.307, 13.024], [7.143, 0.094, 9.807], [4.228, 0.771, 6.116], [3.615, 0.023, 8.47], [9.873, 5.532, 9.932], [8.544, 1.323, 6.232], [1.654, 8.799, 6.736], [7.317, 7.693, 6.213], [6.32, 3.353, 6.268], [9.382, 3.083, 13.403], [7.258, 2.75, 10.054], [10.498, 6.438, 8.657], [9.205, 2.847, 11.856], [10.55, 4.073, 13.857], [3.289, 8.769, 6.567], [4.272, 9.977, 7.086], [3.547, 7.674, 11.81], [9.673, 1.621, 14.198], [7.695, 6.754, 14.597], [1.027, 1.058, 5.947], [5.848, 3.124, 9.296], [3.034, 5.487, 8.133], [4.387, 2.562, 9.832], [7.544, 6.204, 6.856], [9.568, 3.955, 9.558], [8.376, 9.32, 8.096], [5.608, 1.83, 13.151], [6.039, 0.383, 15.789], [3.107, 3.1, 7.242], [0.102, 6.146, 7.077], [7.594, 2.522, 5.683], [7.888, 10.376, 5.816], [7.918, 9.197, 11.919], [9.104, 5.886, 6.549], [1.35, 9.315, 8.278], [2.742, 2.243, 13.163], [9.451, 1.081, 10.073], [1.792, 6.063, 13.079], [2.081, 4.222, 7.777], [1.308, 1.248, 7.553], [0.946, 4.78, 6.77], [2.177, 1.953, 5.169], [2.553, 3.0, 11.736], [8.712, 1.345, 7.876], [6.821, 10.215, 11.346], [7.343, 9.203, 6.816], [6.665, 4.953, 6.275], [6.072, 1.558, 14.694], [1.139, 9.95, 5.689], [6.683, 1.053, 12.253], [6.763, 5.919, 9.994], [8.544, 0.18, 9.0], [5.803, 9.532, 7.208], [6.145, 2.661, 7.746], [0.892, 7.412, 6.428], [7.179, 6.339, 8.434], [4.298, 5.244, 12.477], [1.851, 3.634, 9.288], [8.868, 2.636, 10.3], [2.012, 0.276, 8.664], [4.918, 3.121, 5.431], [5.719, 4.723, 9.512], [10.025, 1.533, 5.587], [2.027, 1.121, 10.036], [3.351, 6.498, 12.889], [6.625, 5.289, 11.767], [3.613, 2.255, 5.942], [6.083, 7.323, 10.504], [5.287, 9.64, 11.313], [2.56, 9.107, 21.713], [9.566, 7.436, 22.843], [0.827, 4.999, 21.235], [0.837, 3.058, 20.031], [9.541, 2.111, 20.618], [9.591, 1.282, 16.394], [9.576, 4.01, 21.74], [5.79, 7.335, 15.05], [6.071, 7.249, 18.95], [7.817, 6.191, 22.971], [5.373, 5.099, 15.416], [7.891, 0.542, 20.447], [6.065, 1.044, 22.417], [4.337, 8.315, 19.577], [5.938, 3.727, 17.312], [5.666, 3.384, 12.788], [8.132, 3.839, 14.113], [6.172, 9.349, 18.286], [4.308, -0.292, 22.25], [7.809, -0.292, 22.262], [6.064, 7.444, 22.836], [9.741, -0.441, 17.681], [4.299, 3.107, 20.031], [0.766, 1.727, 17.53], [2.905, 1.287, 18.737], [4.319, 8.63, 23.553], [9.916, 6.438, 13.266], [9.567, 1.04, 22.433], [1.112, -0.174, 18.395], [0.779, 3.77, 17.798], [4.392, -0.37, 18.63], [4.327, 5.002, 21.233], [7.601, 5.012, 16.465], [2.566, 1.044, 22.415], [9.642, 4.744, 18.689], [2.556, 6.537, 21.036], [8.016, 3.779, 18.088], [4.348, 0.565, 20.507], [8.896, 1.844, 18.538], [2.714, 9.274, 17.923], [2.574, 2.089, 20.661], [6.077, 4.016, 21.73], [0.807, 5.126, 16.106], [0.806, -0.294, 22.26], [6.057, 6.536, 21.031], [4.317, 6.189, 22.974], [5.987, 1.495, 18.825], [0.812, 8.626, 23.562], [4.747, 0.815, 16.781], [7.877, -0.2, 18.516], [7.806, 8.629, 23.562], [0.53, 0.234, 15.375], [2.576, 4.014, 21.732], [0.817, 6.185, 22.98], [7.786, 3.131, 20.241], [7.832, 5.0, 21.233], [0.788, 0.552, 20.339], [8.172, 8.201, 19.034], [4.289, 5.784, 19.323], [6.066, 9.109, 21.701], [4.355, 2.578, 17.857], [2.207, 6.741, 17.018], [9.197, 5.286, 14.96], [9.747, 6.99, 18.941], [6.047, 2.121, 20.718], [2.563, 7.439, 22.842], [2.84, 3.772, 17.349], [9.504, 3.344, 16.573], [0.78, 8.258, 19.254], [9.57, 6.533, 21.035], [9.56, 9.103, 21.716], [2.695, 7.18, 18.993], [6.265, 4.682, 16.311], [1.436, 1.265, 13.362], [7.906, 7.182, 12.441], [5.646, 7.047, 17.094], [0.935, 6.39, 16.697], [3.087, 4.982, 15.435], [5.546, 4.655, 12.332], [0.511, 6.001, 12.524], [7.526, 0.594, 16.574], [0.482, 0.977, 14.251], [10.23, 6.98, 16.949], [5.82, 7.691, 13.004], [5.882, 9.355, 15.356], [1.259, 5.544, 19.24], [8.444, 6.128, 10.481], [2.906, 3.233, 14.41], [7.414, 5.513, 19.245], [3.851, 7.642, 9.115], [0.403, 5.716, 11.181], [3.46, 6.585, 8.652]]}, "run_times": ["melt and quench of 2 cells with the learned potential PET-MAD, 64 runs (164 atoms): 1,990 to 3,538 s each on 4 vCPUs (AMD EPYC, Intel Xeon).", "r²SCAN relaxation, 128 runs (164 atoms): 103 to 1,039 s each on 16 vCPUs (AMD EPYC, Intel Xeon).", "HSE06 single point, 4 runs (164 atoms): 439 to 869 s each on 16 vCPUs (AMD EPYC, Intel Xeon)."]}